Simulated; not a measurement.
{"formula": "Na2Pt3In", "space_group": "R-3m", "property": "relaxed structure and formation energy", "method": {"name": "r²SCAN", "program": "our DFT code", "known_error": "On alloys and other crystals with few anions or none in our tests, it missed measured formation enthalpies by 0.05 eV per atom and volumes by 1.5% on average. Its competing phases and elements may have used any of our builds. Put on one zero, their energies agreed within 0.13 meV per atom in nine of ten, but about one magnetic run in fifty ended in another state."}, "notes": ["A learned potential took the relaxation's first steps, and DFT finished it. No distortion of lower symmetry was looked for, except any that an order of spins or orbitals brings, so the crystal may be unstable against one.", "The values with spin–orbit coupling rest on a further run, with no atom moved. All the others leave it out. In our tests on six compounds, our DFT code and VASP differed by 0.01 eV per atom on average in the coupling's effect on the formation energy.", "The hull is built from a list of measured and predicted phases of these elements, in the same method. Most of those were relaxed by a learned potential and then loosely by DFT, which in a few left the potential's cell as it was.", "In our tests the cohesive energies of 22 transition metals missed by 0.4 eV per atom on average, and a compound carries its elements' errors in proportion.", "The states at the Fermi level are averaged over about 0.1 eV.", "The formation energy is relative to bcc Na, fcc Pt and tetragonal In."], "caution": "Some of these results are doubtful; see the notes after them.", "structure": {"cell": {"a": 5.469, "c": 13.171}, "sites": [["Na", "6c", 0, 0, 0.3821], ["Pt", "9d", 0.5, 0, 0.5], ["In", "3a", 0, 0, 0]], "relaxed_in": "r²SCAN", "before_relaxation": {"source": "a calculated one from the Alexandria database", "space_group": "R-3m", "cell": {"a": 5.517, "c": 13.322}, "sites": [["Na", "6c", 0, 0, 0.3817], ["Pt", "9d", 0.5, 0, 0.5], ["In", "3a", 0, 0, 0]]}}, "values": {"formation_energy_eV_per_atom": -0.491, "energy_above_hull_meV_per_atom": 7, "cohesive_energy_eV_per_atom": 4.09, "band_gap_eV": 0.0, "states_at_fermi_level_per_eV_per_atom": 0.37, "unenhanced_sommerfeld_coefficient_mJ_per_K2_per_mol_of_atoms": 0.88, "density_g_per_cm3": 10.9, "volume_Å3_per_atom": 18.95, "magnetic_order": "none", "formation_energy_with_spin_orbit_eV_per_atom": -0.459, "band_gap_with_spin_orbit_eV": 0.0, "states_at_fermi_level_with_spin_orbit_per_eV_per_atom": 0.41, "dimensions_of_bonding": 3, "is_polar": false, "nearest_neighbours_Å": {"Pt–In": 2.7, "Na–Na": 3.11}, "neighbours": {"Na": "4 Na (1 at 3.11 and 3 at 3.41 Å), 9 Pt (6 at 3.14 and 3 at 3.25 Å) and 3 In at 3.22 Å", "Pt": "2 In at 2.70 Å, 4 Pt at 2.73 Å and 6 Na (4 at 3.14 and 2 at 3.25 Å) [icosahedron]", "In": "6 Pt at 2.70 Å and 6 Na at 3.22 Å [icosahedron]"}, "lowest_mixture_of_other_formulas": [{"formula": "Na3Pt3In2", "space_group": "P-62m", "share_of_atoms": 0.444, "formation_energy_eV_per_atom": -0.461, "structure_is_by_analogy": true}, {"formula": "NaPt2", "space_group": "Fd-3m", "share_of_atoms": 0.417, "formation_energy_eV_per_atom": -0.438, "structure_is_from": "the Materials Project"}, {"formula": "NaPt2In2", "space_group": "P4/mbm", "share_of_atoms": 0.139, "formation_energy_eV_per_atom": -0.564, "structure_is_from": "OQMD"}], "energy_above_that_mixture_meV_per_atom": -26}, "notes_on_the_results": {"notes": ["The crystal lies 7 meV per atom above another structure of this formula, one built by analogy with a form of Na₂LiPt₃, in space group P6_3/mmc. That structure has a formation energy of −0.499 eV per atom and 18.8 Å³ per atom, and is listed with 12 atoms in its primitive cell. On its own mesh of k-points, that structure's gap is zero in r²SCAN.", "The relaxed crystal is itself among the listed phases, one from Alexandria.", "No lower state came from starting with parallel spins."]}, "run_times": {"relaxation_and_ground_state": ["The learned potential PET-MAD, first guess at the structure, which DFT may not use (6 atoms): 11 s on 4 vCPUs (Intel Xeon).", "Our DFT code, r²SCAN single point, 5 runs (6 atoms): from 6 s (80 k-points, spin-polarised) to 12 s (7×7×7 k-mesh, spin-polarised, light settings) on 4 vCPUs, summing to 40 s.", "Our DFT code, r²SCAN relaxation (6 atoms, 7×7×7 k-mesh, 5 steps): 9 s on 4 vCPUs (Intel Xeon 6975P-C).", "Our DFT code, r²SCAN relaxation (6 atoms, 9×9×9 k-mesh, 4 steps): 7 s on 16 vCPUs (AMD EPYC).", "Our DFT code, r²SCAN single point with band energies (6 atoms, 432 k-points, bands at 189 k-points): 12 s on 4 vCPUs (Intel Xeon 6975P-C).", "Our DFT code, r²SCAN single point with density of states (6 atoms, 243 k-points, 1,944-point k-mesh for the density of states): 15 s on 4 vCPUs (Intel Xeon 6975P-C).", "Our DFT code, r²SCAN+SOC single point with density of states (6 atoms, 243 k-points, 1,944-point k-mesh for the density of states): 14 s on 16 vCPUs (AMD EPYC).", "Together these used 11 vCPU-minutes."]}}